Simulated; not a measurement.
{"formula": "SrZrTe4", "space_group": "Cmcm", "property": "orbital make-up of the electronic states", "method": {"name": "r²SCAN+rVV10, with Löwdin's projections of the states", "program": "our DFT code", "known_error": "In our tests on 61 crystals, our DFT code and VASP agreed within 0.05 eV on a centre and 1 point on a share nine times in ten, but another choice of orbitals often changes a share by 10 to 60% of itself, and typically moves a centre by 0.1 eV, or by 0.3 for an early metal's d and 0.7 for a metal's p."}, "notes": ["Our DFT code projects the states on free atoms' orbitals, made orthogonal by Löwdin's method, and our own script averages over energy, so counts and shares are approximate.", "A shell's centre is the mean energy of the middle 80% of its filled states, over all its element's atoms, and its marks are the means around their 10% and 90% points. Its count includes its share of the bonds, so a formally empty shell has one too.", "Energies are from the Fermi level, and states are counted down to −17 eV. A shell may have gaps between its marks, so its centre is a mean and needn't be a level. Weight in a distant band can pull a mark far out, and the centre too.", "Densities of states are of both spins, and are converged to about 5%, except beside narrow peaks and in dips. Those at the Fermi level are averaged over about 0.1 eV, so beside a steep edge they take in its tail.", "The rest of the states lies in shells that aren't named, such as most elements' outer s, or in no orbital, as between the atoms. Most metals' empty p shells aren't projected on, so their neighbours' counts and shares take in part of that weight.", "The empty d shell of Sr is projected on for the shares, and not for the counts.", "The d shell of Sr is wide enough to take in part of the neighbours' states, so its weight at the Fermi level can be too high.", "These states are calculated without spin–orbit coupling, which would split Te 5p."], "structure": {"cell": {"a": 5.679, "b": 23.68, "c": 5.883}, "sites": [["Sr", "4c", 0, 0.1311, 0.25], ["Zr", "4c", 0, 0.4182, 0.25], ["Te", "4c", 0, 0.5456, 0.25], ["Te", "4c", 0, 0.9332, 0.25], ["Te", "8f", 0, 0.3102, 0.0078]], "relaxed_in": "r²SCAN+rVV10", "starting_structure": "a calculated one from the Open Quantum Materials Database"}, "values": {"filled_shells": {"Zr 4d": {"electrons_per_atom": 2.9, "centre_eV": -2.37, "lower_mark_eV": null, "upper_mark_eV": -0.7}, "Te 5s": {"electrons_per_atom": 1.8, "centre_eV": -10.69, "lower_mark_eV": -12.1, "upper_mark_eV": -7.9}, "Te 5p": {"electrons_per_atom": 4.6, "centre_eV": -2.2, "lower_mark_eV": -4.3, "upper_mark_eV": -0.5}}, "states_at_the_fermi_level_per_eV_per_atom": 0.4, "mean_states_per_eV_per_atom_in_ranges_from_the_fermi_level": {"−1.5 to 0 eV": 0.87, "−0.3 to 0 eV": 0.77, "0 to 0.3 eV": 0.12, "0 to 1.5 eV": 0.17}, "shares_at_the_fermi_level_percent": {"Te 5p": 85, "Sr 4d": 6, "Zr 4d": 4, "Te 5s": 3, "the rest": 2}, "states_at_the_fermi_level_per_eV_per_atom_of_its_element": {"Sr 4d": 0.14, "Zr 4d": 0.1, "Te 5s": 0.017, "Te 5p": 0.51}}, "ground_state": {"method": "r²SCAN+rVV10", "program": "our DFT code", "energy_above_hull_meV_per_atom": 116, "magnetic_order": "none"}, "notes_on_the_results": {"notes": ["Part of Zr 4d lies far down, among the s bands, which pull its lower mark down to −7.1 eV, so that isn't given as a value.", "Within 1.5 eV of the Fermi level the density of states, per eV and atom and averaged over about 0.1 eV, is highest (1.19) at −1.35 eV. Within 1.5 eV of the Fermi level it is lowest (0.064) at +0.70 eV."]}, "run_times": {"this_property": ["Our DFT code, r²SCAN+rVV10 single point with density of states, 2 runs (12 atoms, 294 k-points, 1,584-point k-mesh for the density of states): 99 s to 1.9 min each on 16 vCPUs (Intel Xeon).", "Of these, the runs added for the analysis of the shells (methods run: r²SCAN+rVV10) used 30 vCPU-minutes.", "Of these, the runs added for the analysis of the Fermi level (methods run: r²SCAN+rVV10) used 26 vCPU-minutes.", "A calculation may also rest on runs that weren't added for it."]}}